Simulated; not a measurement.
{"formula": "CrPSe4", "space_group": "P-1", "property": "relaxed structure and formation energy", "method": {"name": "r²SCAN+rVV10", "program": "dft", "known_error": "On crystals of molecules or chains in our tests, it missed measured formation enthalpies by 0.07 eV per atom and volumes by 3% on average. Its competing phases and elements may have used any of our builds. Put on one zero, their energies agreed within 0.13 meV per atom in nine of ten, but about one magnetic run in fifty ended in another state."}, "notes": ["The hull is built from a list of measured and predicted phases of these elements, in the same method. Most of those were relaxed by a learned potential and then loosely by DFT, which in a few left the potential's cell as it was.", "In our tests the cohesive energies of 22 transition metals missed by 0.4 eV per atom on average, and a compound carries its elements' errors in proportion.", "A label such as Se1 counts that element's sites, in the structure's order.", "Its gap is called direct or indirect in the zone of the magnetic cell, which is twice as large as the crystal's primitive cell and folds its bands.", "Without a U, the gap in r²SCAN+rVV10 of a compound with moments on an open d shell can be several times too narrow.", "r²SCAN+rVV10 can choose the wrong magnetic order, or give one to a crystal that really has none."], "caution": "Some of these results are doubtful; see the notes after them.", "structure": {"cell": {"a": 6.192, "b": 6.89, "c": 7.175, "alpha": 86, "beta": 80.29, "gamma": 90.4}, "sites": [["Cr", "2i", 0.2252, 0.3818, 0.1207], ["P", "2i", 0.2956, 0.7202, 0.7795], ["Se", "2i", 0.0574, 0.7393, 0.5904], ["Se", "2i", 0.0705, 0.7279, 0.0613], ["Se", "2i", 0.4212, 0.0869, 0.2505], ["Se", "2i", 0.4576, 0.4286, 0.7814]], "relaxed_in": "r²SCAN+rVV10", "before_relaxation": {"source": "a calculated one from the Alexandria database", "space_group": "P-1", "cell": {"a": 6.235, "b": 7.405, "c": 8.206, "alpha": 82.11, "beta": 78.62, "gamma": 88.52}, "sites": [["Cr", "2i", 0.2237, 0.3905, 0.1144], ["P", "2i", 0.299, 0.7027, 0.789], ["Se", "2i", 0.0633, 0.7151, 0.6216], ["Se", "2i", 0.0642, 0.7144, 0.0373], ["Se", "2i", 0.4178, 0.1161, 0.2489], ["Se", "2i", 0.4695, 0.4281, 0.814]]}}, "values": {"formation_energy_eV_per_atom": -0.373, "energy_above_hull_meV_per_atom": 51, "cohesive_energy_eV_per_atom": 3.39, "band_gap_eV": 0.96, "gap_is_direct": false, "least_direct_gap_eV": 1.14, "density_g_per_cm3": 4.4, "volume_Å3_per_atom": 25.08, "magnetic_order": "antiferromagnetic", "kind_of_order_is_decided_in_this_method": false, "net_moment_μB_per_formula_unit": 0.0, "dimensions_of_bonding": 1, "is_polar": false, "nearest_neighbours_Å": {"P–Se": 2.16, "Cr–Se": 2.56}, "neighbours": {"Cr": "6 Se (2 at 2.56, 2 at 2.57 and 2 at 2.61 Å) [CrSe₆ octahedron, angles 79 to 112°]", "P": "4 Se at 2.16 to 2.26 Å", "Se1": "1 P at 2.16 Å and 1 Cr at 2.56 Å (P–Se–Cr 86°)", "Se2": "1 P at 2.26 Å and 2 Cr at 2.56 and 2.61 Å", "Se3": "1 P at 2.17 Å and 1 Cr at 2.57 Å (P–Se–Cr 86°)", "Se4": "1 P at 2.25 Å and 2 Cr at 2.57 and 2.61 Å"}, "shortest_distances_of_other_pairs_Å": {"Cr–Cr": 3.84}, "lowest_mixture_of_other_formulas": [{"formula": "CrP2Se6", "space_group": "R3", "share_of_atoms": 0.75, "formation_energy_eV_per_atom": -0.28, "structure_is_from": "Alexandria"}, {"formula": "Cr2Se3", "space_group": "R-3", "share_of_atoms": 0.208, "formation_energy_eV_per_atom": -0.834, "structure_is_from": "the Materials Project"}, {"formula": "Se", "share_of_atoms": 0.042}], "energy_above_that_mixture_meV_per_atom": 11}, "notes_on_the_results": {"notes": ["DFT reaches this structure both by itself and after a learned potential has taken the relaxation's first steps. No distortion of lower symmetry was looked for, except any that an order of spins or orbitals brings, so the crystal may be unstable against one.", "Through its 6 Se, Cr shares edges with 2 Cr and 3 P. Through its 4 Se, P shares edges with 3 Cr.", "The strongest bonds, judged by their lengths, form chains, and the shortest contact between those is Se–Se at 3.65 Å.", "The formation energy is relative to antiferromagnetic bcc Cr, black P (measured enthalpies usually start from red P or else from white P, which lies higher) and trigonal Se.", "The crystal lies 51 meV per atom above another structure of this formula, one built by analogy in space group C2/m. That structure has a formation energy of −0.424 eV per atom and 23.5 Å³ per atom, and is listed with 12 atoms in its primitive cell. On its own mesh of k-points, that structure's gap is 0.6 eV in r²SCAN+rVV10 (a full calculation may find another magnetic order, and a gap that differs by about 1 eV).", "The magnetic order is undecided, since the lowest states are too close to rank with confidence.", "The gap depends on the order: in r²SCAN+rVV10 and on the same k-points, another state, with a net moment of 3.0 μB per formula unit, has a gap that is 0.13 eV narrower."]}, "run_times": {"relaxation_and_ground_state": ["The learned potential PET-OMat, first guess at the structure, which DFT may not use (12 atoms): 15 s on 4 vCPUs (AMD EPYC).", "r²SCAN+rVV10 single point, 36 runs: from 7 s (12 atoms, 60 k-points, light settings) to 36 s (24 atoms, 72 k-points, spin-polarised, light settings) on 16 vCPUs (AMD EPYC), summing to 10 min.", "r²SCAN+rVV10 relaxation, 7 runs (spin-polarised): from 10 s (12 atoms, 36 k-points, 2 steps) to 38 s (24 atoms, 72 k-points, 2 steps) on 16 vCPUs (AMD EPYC), summing to 2.9 min.", "r²SCAN+rVV10 single point with band energies, 3 runs (24 atoms, 72 k-points, spin-polarised): from 46 s (bands at 31 k-points) to 2.4 min (bands at 155 k-points) on 16 vCPUs (AMD EPYC), summing to 4.0 min.", "Together these used 4.5 vCPU-hours."]}}